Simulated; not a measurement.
{"step": "RhCl(PF3)* → RhCl* + PF3*", "covered_by": "Al(CH3)*, 6 in the cell, or 5.9 a nm²", "face": "RhAl(110)", "about": "Part of a network of reactions for the thermal atomic layer deposition of RhAl on itself. The slab was cut from the crystal at rev-vdW-DF2's lattice (a = 2.990 Å), and is 6.4 Å thick, with its lowest 50% of atoms held and Al and Rh outermost. In rev-vdW-DF2 it had the lowest surface energy of 8 endings of 5 low-index faces that aren't polar, each in its smallest cell, at chemical potentials midway between those of the film's equilibria with its two neighbouring solids. In rev-vdW-DF2's tests of this slab with Cl, CO and an adatom, a finer k-mesh than the energies' moved an energy of adsorption by up to 0.04 eV (2.3%), a wider cell (where the site was the same) by 0.009 eV (0.5%), and more held layers by 0.06 eV (3.7%), where the percentages are of those energies' mean size.", "method": "Plane-wave PAW DFT in our DFT code. rev-vdW-DF2 made the structures and vibrations, from starts that learned potentials proposed, and r²SCAN+rVV10, optB88-vdW and RPBE are single points on those structures. optB88-vdW is close kin to rev-vdW-DF2, so their agreement shows little. RPBE has no dispersion, so it binds large fragments too weakly, to the slab and to each other. A star marks what is adsorbed. Energies are electronic, with no zero-point energy unless they say so. PET-MAD ran with D3 dispersion. The slab is Al32Rh32, with its lowest 32 atoms held, in a cell of 1.01 nm² by 25 Å, with a dipole correction. Its k-mesh is 2×2 shifted for structures and 3×3 for energies, which are extrapolated from a Gaussian smearing of 0.2 eV. Each energy had a search for lower electronic states. rev-vdW-DF2's also tested for a magnet, and the other methods have spin only where it found one. In a bond or a structure the slab's atoms are marked (s) and the layer's (l), and z is from the slab's highest atom under the layer alone. Atoms count as bonded within 1.22 times the sum of their covalent radii plus 0.1 Å, and hollows of different stacking aren't told apart. The layer's copies are spectators, and whatever the equation names is added to them. Every structure has that same count, which stay whole on the slab but are arranged anew, and its energy is taken against the layer alone, as its own search arranged it, which needn't be the lowest way. What is added can squeeze the spectators into the rest of a small cell, which can cost more than on a wide face at this coverage. Only a metal atom that is added, bare or in a complex, may bond to spectators, and not if one of its ligands is their like. Any other bond to one counts as another species, and so as another step. Whether such a layer would form, or last at a process's temperature, isn't tested here. Each reactant and product is at its lowest found, in a cell of its own with the whole layer.", "the_layer_alone_in_rev-vdW-DF2": {"copies_by_their_bonds": {"Al to 2 Al and 2 Rh": 6}}, "search": "The learned potential PET-MAD began 36 scans and 80 guesses with the bonds half made, tried tops in 64 further arrangements of the spectators, and refined the lowest. A further search put DFT's top on the clean face among the spectators.", "known_errors": ["Against 15 barriers of small molecules on Ru, Rh, Ir and NiAl, derived from measurements (three are those of functionals that match molecular beams, one of them RPBE), the mean absolute error was 0.41 eV (46% of the mean size) in rev-vdW-DF2, 0.50 (55%) in r²SCAN+rVV10, 0.35 (39%) in optB88-vdW and 0.16 (18%) in RPBE. On average rev-vdW-DF2 put the 7 from the gas 0.56 eV (77%) too low, the 5 splittings on the surface 0.29 eV (31%) too low and the 3 recombinations 0.28 eV (22%) too high. In rev-vdW-DF2, 29 differences between them of over 0.2 eV (0.87 on average) were 58% off, and 86% had the right sign. So rev-vdW-DF2 missed our pass mark (0.2 eV and 25%, with differences under 50% off and 85% right in sign). RPBE met it. Trends between faces are barely tested. No measured case had a halogen, a precursor or a large ligand, or was on Mo or a silicide.", "In all 26 whole reactions that were checked against tabulated enthalpies (of metal halides, carbonyls and RuO₄), all four methods put the way from the gaseous precursor to the film too far uphill, by a mean 1.6 to 1.9 eV a molecule (47% to 57% of the mean size). Their spread doesn't show this error, and how it's shared among the steps is unknown.", "That check is of clean faces. Among spectators only two values were checked, water's binding among O on Ru and CO's barrier to burning among O on Rh (with 0.44 of a layer, against the measured 0.5), and the mean absolute error was 0.18 eV (20% of the mean size) in rev-vdW-DF2, 0.33 (37%) in r²SCAN+rVV10, 0.18 (21%) in optB88-vdW and 0.27 (30%) in RPBE. These are too few for a pass.", "A lower arrangement may exist. A fragment that is no step's reactant has seldom had such a start.", "Of 161 random states and tops on covered faces, a search twice as long from another seed found one lower by over 0.1 eV for 29 (18%), by 1.12 eV at most, and only a higher one for 25. It found one for 1 of the 2 that had none.", "In 14 random cases with no spin in the narrower cells, VASP's r²SCAN+rVV10 gave the saddles' heights over their two ends within 0.008 eV of this program's on average (1.0% of their mean size), and 0.04 eV at worst."], "outcome": "Its barrier is unknown, which doesn't show that the step is slow. At the top that was found, a spectator had reacted or been pushed off, or an atom of the slab had left its site. That may mean that the layer leaves it no room or reacts with it, or only that the search failed.", "notes": ["RhCl(PF3)* has no energy on this layer, as no state was found in which both stay whole, with no bond between them that would count as another species."], "run_times": ["a search for a fragment's layers with the learned potential PET-MAD (124 atoms): 4,062 s on 16 vCPUs (AMD EPYC).", "anneals by molecular dynamics, and relaxations with a learned potential, and not DFT (94 atoms): 53 s on one shared H100.", "relaxations with a learned potential, and not DFT (94 atoms): 2 s on one shared H100.", "rev-vdW-DF2 relaxation of a slab in our DFT code, 4 runs (94 atoms): 95 to 203 s each on 16 vCPUs (AMD EPYC).", "rev-vdW-DF2 single point on a slab in our DFT code, with a search for lower electronic states, 4 runs (94 to 100 atoms): 62 to 361 s each on 16 vCPUs (AMD EPYC, Intel Xeon).", "a search for a fragment's poses with the learned potential PET-MAD (70 atoms): 390 s on 16 vCPUs (AMD EPYC).", "a search for a step's saddles with the learned potential PET-MAD, 3 runs (70 to 100 atoms): 284 to 998 s each on 16 vCPUs (AMD EPYC, Intel Xeon).", "a search for a fragment's poses among spectators with the learned potential PET-MAD (100 atoms): 518 s on 16 vCPUs (AMD EPYC).", "rev-vdW-DF2 search for a saddle and its ends in our DFT code, with the learned potential PET-MAD choosing the steps (100 atoms): 635 s on 16 vCPUs (AMD EPYC).", "r²SCAN+rVV10 single point on a slab in our DFT code, with a search for lower electronic states, 2 runs (94 to 100 atoms): 118 to 125 s each on 16 vCPUs (AMD EPYC).", "optB88-vdW single point on a slab in our DFT code, with a search for lower electronic states, 2 runs (94 to 100 atoms): 81 to 83 s each on 16 vCPUs (Intel Xeon).", "RPBE single point on a slab in our DFT code, with a search for lower electronic states, 2 runs (94 to 100 atoms): 35 to 58 s each on 16 vCPUs (AMD EPYC, Intel Xeon).", "rev-vdW-DF2 relaxation of a held top in our DFT code, with the learned potential PET-MAD choosing the steps (100 atoms): 97 s on 16 vCPUs (AMD EPYC).", "rev-vdW-DF2 force constants of an adsorbate by finite differences in our DFT code (100 atoms): 601 s on 16 vCPUs (Intel Xeon)."]}